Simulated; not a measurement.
{"formula": "SrCa10Mg2", "space_group": "Fmmm", "property": "orbital make-up of the electronic states", "method": {"name": "r²SCAN, with Löwdin's projections of the states", "program": "our DFT code", "known_error": "In our tests on 61 crystals, our DFT code and VASP agreed within 0.05 eV on a centre and 1 point on a share nine times in ten, but another choice of orbitals often changes a share by 10 to 60% of itself, and typically moves a centre by 0.1 eV, or by 0.3 for an early metal's d and 0.7 for a metal's p."}, "notes": ["Our DFT code projects the states on free atoms' orbitals, made orthogonal by Löwdin's method, and our own script averages over energy, so counts and shares are approximate.", "Densities of states are of both spins, and are converged to about 5%, except beside narrow peaks and in dips. Those at the Fermi level are averaged over about 0.1 eV, so beside a steep edge they take in its tail.", "The rest of the states lies in shells that aren't named, such as most elements' outer s, or in no orbital, as between the atoms. Most metals' empty p shells aren't projected on, so their neighbours' counts and shares take in part of that weight.", "The empty d shells of Sr and Ca are projected on for the shares, and not for the counts.", "The d shells of Sr and Ca are wide enough to take in part of the neighbours' states, so their weight at the Fermi level can be too high."], "caution": "The crystal's structure or ground state is in some doubt; see the notes after the results.", "structure": {"cell": {"a": 7.002, "b": 17.487, "c": 17.745}, "sites": [["Sr", "4a", 0, 0, 0], ["Ca", "8e", 0.25, 0.25, 0], ["Ca", "16m", 0, 0.1026, 0.3877], ["Ca", "16m", 0, 0.168, 0.1817], ["Mg", "8d", 0.25, 0, 0.25]], "relaxed_in": "r²SCAN", "starting_structure": "a calculated one from the Alexandria database"}, "values": {"states_at_the_fermi_level_per_eV_per_atom": 1.12, "mean_states_per_eV_per_atom_in_ranges_from_the_fermi_level": {"−1.5 to 0 eV": 0.73, "−0.3 to 0 eV": 1.0, "0 to 0.3 eV": 1.19, "0 to 1.5 eV": 1.39}, "shares_at_the_fermi_level_percent": {"Ca 3d": 61, "Sr 4d": 5, "the rest": 33}, "states_at_the_fermi_level_per_eV_per_atom_of_its_element": {"Sr 4d": 0.77, "Ca 3d": 0.89}}, "ground_state": {"method": "r²SCAN", "program": "our DFT code", "energy_above_hull_meV_per_atom": 75, "magnetic_order": "ferromagnetic", "kind_of_order_is_decided_in_this_method": false}, "notes_on_the_results": {"notes": ["This analysis names no shell of its elements.", "Within 1.5 eV of the Fermi level the density of states, per eV and atom and averaged over about 0.1 eV, is highest (1.69) at +1.10 eV. Within 1.5 eV of the Fermi level it is lowest (0.54) at the lower end of that range.", "The remaining notes are on the crystal's structure and ground state.", "The magnetic order is undecided, since no order with opposed spins was tried. DFT often gives a metal weak moments that the real one lacks, so this one's may not be real."]}, "run_times": {"this_property": ["Our DFT code, r²SCAN single point with density of states (13 atoms, 6×6×6 k-mesh, 11×11×11 k-mesh for the density of states, spin-polarised): 2.0 min on 16 vCPUs (AMD EPYC)."]}}